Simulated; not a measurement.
{"formula": "BaAgTeF", "space_group": "P4/nmm", "property": "quasiparticle band gap", "method": {"name": "G₀W₀ from r²SCAN with the DFT code's correction for the incomplete basis, without phonons or spin–orbit coupling, but for the values that name the coupling", "program": "The DFT code, with the basis correction from", "known_error": "In our tests on 29 compounds of Ag, G₀W₀ from r²SCAN with the basis correction and the self-energy's diagonal alone missed 16 measured band gaps by 0.2 eV on average (by 7% in the median) and by 0.4 at worst, and was too wide in 4 and too narrow in 12. It lay from 0.27 eV below to 0.70 eV above the 13 measured optical gaps, which excitons can lower, and differed from them by 9% in the median. Spin–orbit coupling was included in those tests."}, "notes": ["For the gap with spin–orbit coupling, each band edge is moved as the coupling moves it in r²SCAN."], "caution": "Some of these results are doubtful; see the notes after them.", "structure": {"origin_choice": 2, "cell": {"a": 4.529, "c": 9.544}, "sites": [["Ag", "2a", 0.75, 0.25, 0], ["Ba", "2c", 0.25, 0.25, 0.3538], ["Te", "2c", 0.25, 0.25, 0.8129], ["F", "2b", 0.75, 0.25, 0.5]], "relaxed_in": "r²SCAN+rVV10", "starting_structure": "a calculated one from the Materials Project"}, "values": {"band_gap_eV": 2.94, "gap_type": "direct, or nearly so", "valence_top_at": "Γ", "conduction_bottom_at": "Γ", "least_direct_gap_eV": 2.94, "numerical_error_eV": 0.25, "quasiparticle_weight_at_valence_top": 0.79, "quasiparticle_weight_at_conduction_bottom": 0.81, "gap_between_the_same_states_in_r²SCAN_eV": 2.14, "gap_between_the_same_states_with_bare_exchange_eV": 8.2, "band_gap_with_spin_orbit_eV": 2.73, "least_direct_gap_with_spin_orbit_eV": 2.73}, "ground_state": {"method": "r²SCAN+rVV10", "program": "dft", "energy_above_hull_meV_per_atom": 0, "band_gap_eV": 2.09, "band_gap_with_spin_orbit_eV": 1.89, "magnetic_order": "none"}, "notes_on_the_results": {"notes": ["G₀W₀ starts from r²SCAN without rVV10, whose gap on this structure is 2.14 eV.", "Other k-points, in another valley or along a flat band, lie so near an edge in energy that whether the gap is direct is too close to tell. Taken at face value, the valence band is 0.01 eV lower at Z than at Γ.", "On 36 k-points, with the screening and the empty bands cut off at 100 eV, G₀W₀'s gap is an unconverged 2.68 eV between the final edge states. Extrapolating the mesh, from 18 and 36 points, changes that by 0.00 eV. The DFT code's own correction for the incomplete basis, taken from two further runs on that finer mesh, one without it and one with it and with the program's own choice of bands and screening cutoff, changes it by +0.26 eV. The numerical error is about ±0.25 eV, mostly from the basis. The basis's share of that error isn't measured for this crystal, but is taken as 40% of the correction, and at least 0.25 eV.", "The compact d levels of Ag converge very slowly with the basis in GW, so where they form a band edge, the gap rests on the DFT code's correction for that basis, and may be off by a few tenths of an eV.", "As is usual, this G₀W₀ takes only the self-energy's diagonal, and linearises the quasiparticle equation. The weights Z are from the runs without the basis correction.", "The DFT code gives the quasiparticle levels and their correction for the basis, and our own scripts extrapolate them in k-points and interpolate them onto a denser mesh of k-points."]}, "run_times": {"this_property": ["G₀W₀@r²SCAN quasiparticle energies with their ground state, 2 runs (8 atoms, 497 bands, 100 eV screening cutoff): 21 s (18 k-points) and 39 s (36 k-points) on 4 vCPUs (AMD EPYC).", "r²SCAN+rVV10 single point with band energies (8 atoms, 75 k-points, bands at 9 k-points): 9 s on 4 vCPUs (AMD EPYC).", "G₀W₀@r²SCAN quasiparticle energies without the basis correction, with their ground state (8 atoms, 36 k-points, 497 bands, 100 eV screening cutoff): 2.2 min on 4 vCPUs (Intel Xeon).", "G₀W₀@r²SCAN quasiparticle energies with the basis correction, with their ground state (8 atoms, 36 k-points, 318 bands, 100 eV screening cutoff): 1.8 min on 4 vCPUs (Intel Xeon).", "r²SCAN single point, 2 runs (8 atoms): 11 s (75 k-points) and 11 s (192 k-points) on 4 vCPUs (AMD EPYC).", "r²SCAN single point with band energies, 2 runs (8 atoms, 75 k-points): 9 s (bands at 3 k-points) and 17 s (bands at 58 k-points) on 4 vCPUs (AMD EPYC).", "r²SCAN+SOC single point with band energies (8 atoms, 75 k-points, with a search for the band edges over many further k-points): 10 s on 16 vCPUs (AMD EPYC).", "Together these used 26 vCPU-minutes."]}}